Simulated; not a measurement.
{"formula": "BaCe2CoN4", "space_group": "Cmcm", "property": "effective masses", "method": {"name": "r²SCAN without spin–orbit coupling or phonons, as the bare bands' conductivity masses, averaged over each edge's carriers at 300 K", "program": "The DFT code and BoltzTraP2 26.3.1"}, "notes": ["A carrier's mass is the harmonic mean over directions.", "The distance to the next band is the least at one k-point, among the states within 0.1 eV of the edge.", "The masses are averaged over magnetic domains.", "The moments are held in their order, which a real crystal may have lost at 300 K. Another order, even of nearly the same energy, can halve or double a heavy mass.", "Values are capped at 50 mₑ. A heavier mass is only rough, and the interpolation's noise can make it far too light.", "The remaining notes are on the crystal's structure and ground state.", "r²SCAN can choose the wrong magnetic order, or give one to a crystal that really has none."], "caution": "Some of these results are doubtful; see the notes after them.", "structure": {"cell": {"a": 3.594, "b": 12.077, "c": 11.821}, "sites": [["Ba", "4c", 0, 0.0991, 0.25], ["Ce", "8f", 0, 0.3668, 0.0519], ["Co", "4c", 0, 0.8328, 0.25], ["N", "4a", 0, 0, 0], ["N", "4c", 0, 0.4124, 0.25], ["N", "8f", 0, 0.2515, 0.6092]], "relaxed_in": "r²SCAN", "starting_structure": "a calculated one from the Alexandria database"}, "values": {"electron_mass_mₑ": 11, "electron_masses_by_direction_mₑ": {"along c": 6.1, "along a": 18, "along b": 18}, "electron_density_of_states_mass_mₑ": 11, "effective_density_of_conduction_states_at_300_K_per_cm3": 9.6e+20, "distance_to_the_next_conduction_band_of_its_spin_eV": 0.0, "hole_mass_mₑ": 4.1, "hole_masses_by_direction_mₑ": {"along a": 2.0, "along c": 5.0, "along b": "over 50"}, "hole_density_of_states_mass_mₑ": 8.6, "effective_density_of_valence_states_at_300_K_per_cm3": 6.3e+20, "distance_to_the_next_valence_band_of_its_spin_eV": 0.0}, "ground_state": {"method": "r²SCAN", "program": "dft", "energy_above_hull_meV_per_atom": 0, "magnetic_order": "antiferromagnetic"}, "notes_on_the_results": {"notes": ["Holes: 1.97 mₑ along a, 4.95 along c and 52 along b, with a harmonic mean of 4.12. Their density-of-states mass, with all bands and valleys, is 8.57 mₑ. At the edge's own wavevector, the next band of its spin lies 0.06 eV lower. Among the states within 0.1 eV of the edge, that vertical distance falls to zero.", "The gap of these bands, 0.54 eV, is well under HSE06's, 1.49, but HSE06 can overstate the gaps of such compounds, so either may be the nearer.", "The real crystal may be a metal, without these band edges.", "The conduction band may be cerium's 4f, which r²SCAN misplaces.", "The magnetic cell is twice as large as the crystal's primitive cell. That folds the bands, so the next band can be the same one, brought from another wavevector.", "A check of the slopes at some points suggests that the interpolation makes the holes about 9% too light.", "The remaining notes are on the crystal's structure and ground state.", "Without a U, the gap in r²SCAN of a compound with moments on an open d shell can be several times too narrow."], "on_the_method": {"known_error": "We have no test on magnets or on bands as narrow as its electrons' and holes', whose masses depend strongly on the functional, and whose real carriers often hop as small polarons."}}, "run_times": {"this_property": ["r²SCAN single point with band energies, 8 runs (32 atoms, 90 k-points, spin-polarised): from 48 s (bands at 2 k-points) to 3.8 min (bands at 160 k-points) on 16 vCPUs, summing to 18 min.", "BoltzTraP2, band interpolation and Boltzmann transport (32 atoms, 36 bands, 502 irreducible k-points): 9 s on 4 vCPUs (AMD EPYC).", "Together these used 4.7 vCPU-hours."]}}